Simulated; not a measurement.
{"formula": "Bi4GeTe6S", "space_group": "P-3m1", "property": "refractive index and optical absorption", "method": {"name": "r²SCAN+rVV10 by independent particles, moved to HSE06's gap, without excitons, local fields, phonons or spin–orbit coupling", "program": "dft", "known_error": "In our test on PbTe, whose gap spin–orbit coupling nearly closes, this method falsely made it a solar cell of 28% efficiency."}, "notes": ["Local fields would lower the index and the absorption most for light polarised perpendicular to its layers. In our tests on four layered semiconductors, that index less the one within the layers was 0.2 to 0.6 too high, so a large birefringence may be half the real one, and a small one many times too small or of the wrong sign. If p, d or f levels of Bi and Te form a band edge, spin–orbit coupling mixes them, which can brighten a weak or forbidden transition, though not one that parity forbids, and can shrink the spread between polarisations.", "The onsets share the error of HSE06's gap. In our tests on 56 compounds of Tl, Pb or Bi, HSE06 without spin–orbit coupling missed the measured gap by 0.5 eV on average, and was usually too wide.", "The remaining notes are on the crystal's structure and ground state.", "Without spin–orbit coupling, the gap in r²SCAN+rVV10 of a compound of Pb, Bi or Po can be far wider than the real one, as it is in PbTe and Bi₂Te₃.", "With spin–orbit coupling a gap in r²SCAN+rVV10 is usually too narrow, so it needn't be nearer the real one than the gap without."], "caution": "Some of these results are doubtful; see the notes after them.", "structure": {"cell": {"a": 4.302, "c": 24.113}, "sites": [["Bi", "2d", "1/3", "2/3", 0.1562], ["Bi", "2d", "1/3", "2/3", 0.4291], ["Ge", "1a", 0, 0, 0], ["Te", "2c", 0, 0, 0.229], ["Te", "2d", "1/3", "2/3", 0.6437], ["Te", "2d", "1/3", "2/3", 0.9312], ["S", "1b", 0, 0, 0.5]], "relaxed_in": "r²SCAN+rVV10", "starting_structure": "a calculated one, made by putting other elements into a structure from the Materials Project or the Crystallography Open Database and relaxing it with the learned potential PET-OMat"}, "values": {"refractive_index_at_long_wavelengths": 5.01, "electronic_permittivity": 25.1, "refractive_index_at_589_nm": 6.88, "refractive_index_at_589_nm_by_polarisation": {"across c": 6.2, "along c": 8.24}, "birefringence_at_long_wavelengths": 0.295, "birefringence_at_589_nm": 2.036, "abbe_number": null, "onset_of_direct_absorption_at_1_per_μm_eV": 0.98, "onset_above_band_gap_eV": 0.22, "onset_of_direct_absorption_at_10_per_μm_eV": 1.41, "direct_absorption_at_589_nm_per_μm": 70, "efficiency_of_an_ideal_solar_cell_0.5_μm_thick_by_direct_absorption_percent": 22.0}, "ground_state": {"method": "r²SCAN+rVV10", "program": "dft", "energy_above_hull_meV_per_atom": 18, "magnetic_order": "none"}, "notes_on_the_results": {"notes": ["Spin–orbit coupling takes much of HSE06's gap, so this spectrum, which lacks it, may be far from the real one.", "Every transition is moved up by 0.16 eV, which makes the least direct gap 0.76 eV, as in HSE06. That is also its band gap.", "The transition across r²SCAN+rVV10's least direct gap, at A, is weak: its Kane energy 2|p|²/m is 0.49 eV, as a mean over polarisations (0.00 across c and 1.5 along c). The first transition at that point whose mean Kane energy is 1 eV or more lies 0.47 eV higher.", "Some polarisation reaches 1 per μm at 0.85 eV, and at 1.03 eV all of them do, a spread of 0.17 eV. By axis, it is first reached at 0.98 eV across c and 0.85 eV along c. In between, the strongest absorption falls back to 0.98 per μm, at 0.97 eV.", "Up to 8 eV, the mean ε₂, smoothed, has a peak of 61 at 2.3 eV.", "Light of 589 nm lies above the direct gap, so the index there is the real part of a complex one, which we haven't tested and which can change fast with the wavelength. The mean index doesn't rise from 656 nm to 486, where it is 7.14 and 4.39, so it has no Abbe number.", "Sunlight (AM1.5G) offers 56.8 mA/cm² above the band gap of 0.76 eV, of which a film 500 nm thick on a mirror, with no reflection at its front, absorbs 49.9. With only the radiative loss of a perfect absorber with that gap, a film's efficiency would be 22.0%.", "Spin–orbit coupling, which is left out, leaves little or no band gap, and may move the onsets too. A solar cell's efficiency could be far from this one."]}, "run_times": {"this_property": ["HSE06 single point with band energies (12 atoms, 98 k-points, bands at 5 k-points): 79 s on 16 vCPUs (Intel Xeon 6975P-C).", "r²SCAN+rVV10 single point with independent-particle optics, 2 runs (12 atoms, 144 k-points): 53 s (1 k-point for the optics, 20 empty bands) and 11 min (67 empty bands) on 4 vCPUs (AMD EPYC).", "Together these used 69 vCPU-minutes."]}}